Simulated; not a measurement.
{"formula": "NaCu2VSe4", "space_group": "P-42m", "property": "spin–orbit splittings at the band edges", "method": {"name": "r²SCAN with spin–orbit coupling", "program": "dft", "known_error": "In our tests on 11 semiconductors with no atom heavier than tellurium, r²SCAN's split-off energies were typically 5% under the measured ones (in Carrier and Wei, arXiv:cond-mat/0403409), while its gaps are usually too narrow, and its spin splittings have had only one test against measurement (Sakano et al., arXiv:1205.3005)."}, "notes": ["The bands, and so the gap, were made self-consistent with spin–orbit coupling, with no atom moved.", "The remaining notes are on the crystal's structure and ground state.", "r²SCAN+rVV10 puts Cu's and Ag's filled d levels too high, so such a compound's gap is typically 0.6 to 1.1 eV too narrow, and can close."], "values": {"r²SCAN_gap_without_the_coupling_eV": 0.9, "r²SCAN_gap_with_the_coupling_eV": 0.9, "valence_top_at": "M", "conduction_bottom_at": "Γ", "valence_spin_splitting_meV": 0, "valence_spin_splitting_coefficient_α_eV_Å": "under 0.05", "conduction_spin_splitting_meV": 0, "conduction_spin_splitting_coefficient_α_eV_Å": "under 0.05"}, "structure": {"cell": {"a": 5.522, "c": 7.01}, "sites": [["Na", "1a", 0, 0, 0], ["Cu", "2f", 0.5, 0, 0.5], ["V", "1c", 0, 0, 0.5], ["Se", "4n", 0.2426, 0.2426, 0.3061]], "relaxed_in": "r²SCAN+rVV10", "starting_structure": "a calculated one, made by putting other elements into a structure from the Materials Project or the Crystallography Open Database and relaxing it with the learned potential PET-OMat"}, "ground_state": {"method": "r²SCAN+rVV10", "program": "dft", "energy_above_hull_meV_per_atom": 40, "magnetic_order": "none"}, "notes_on_the_results": {"notes": ["Without the coupling, neither edge is a threefold level that lies clear of the other bands, so no split-off energy is given.", "Spins at the valence edge: the band's two branches lie within 1 meV of each other. Near M they have no splitting that is linear in k, or one with a coefficient under 0.05 eV Å.", "Spins at the conduction edge: the band's two branches lie within 1 meV of each other. Near Γ they have no splitting that is linear in k, or one with a coefficient under 0.05 eV Å."]}, "run_times": {"this_property": ["r²SCAN single point, 2 runs (8 atoms): 13 s (48 k-points) and 15 s (192 k-points) on 4 vCPUs (Intel Xeon).", "r²SCAN single point with band energies, 2 runs (8 atoms, 96 k-points): 17 s (bands at 13 k-points) and 32 s (bands at 78 k-points) on 4 vCPUs (Intel Xeon).", "r²SCAN+SOC single point with band energies (8 atoms, 64 k-points, with a search for the band edges over many further k-points): 50 s on 16 vCPUs (Intel Xeon).", "Together these used 18 vCPU-minutes."]}}